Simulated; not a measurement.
{"material": "amorphous SiO₂/largely crystalline HfO₂ with an oxide layer of 50% La and 50% Zr, at 3.6×10¹⁴ cations/cm²", "family": "thinner and thicker dipole layers between amorphous silica and largely crystalline hafnia", "design": {"dopant": "La", "codopant": "Zr", "share": 50, "cations": 4}, "added_cations_1e14_per_cm2": {"La": 1.81, "Zr": 1.81}, "method": "Learned potentials made this structure. NEP89 quenched the two films, and PET-MAD relaxed them, and then, with every mass set to 25 u, melted the middle of the stack at 5000 K, held it at 3200 K for 4.5 ps, cooled it to 1400 K in 9 ps and then to 100 K, and relaxed it. r²SCAN at 500 eV (PAW, Γ point, dipole correction) then relaxed it for up to 12 steps, towards 0.12 eV/Å. Atoms tagged 0 stayed where the potentials put them, and those tagged 2 moved as one body. The undoped stacks' and crystalline oxides' values were calculated beforehand in the DFT code, with the same PAW files. A threshold shift is the vacuum step of a blank, which is the same stack with a layer of HfO₂, less this stack's. The blank's layer has as many cations as this one. What HSE06 adds to the blank is taken from a blank with eight. No cell was tested for whether bonds still join the silica to the hafnia.", "check_against_measurements": "At this dose the method failed its check. With La, Al and Y, mean shifts from the blank were 0.165 V off, where predicting no shift gives 0.166, though the three came out in the measured order. From the stack with no layer, which wasn't the check's zero, they were 0.05 V off. The measured values were interpolated or scaled from other doses, and the other elements and quantities are unchecked at this one. Measured with La alone, in other stacks: −55 mV for each 10¹⁴/cm² (Suarez-Segovia et al., IEEE Electron Device Letters), and −0.35 V from a cap of unknown dose (Sato et al., VLSI Symposium 2008). No measured shift was compared for Zr.", "limits": "There is no silicon channel, gate metal or fixed charge, and the layer was put at the interface by hand. The potentials have no explicit long-range electrostatics. PET-MAD's energies favour large dipoles more than r²SCAN's do, so it probably exaggerates differences between layers. The slab's free faces can set its gap. The melt's height is fixed by an assumed volume for each oxide, which the added thickness mostly repeats.", "note": "This is one small glass. Its step scatters from glass to glass by 0.6 to 1.2 V, depending on the layer, so only the mean of many is a prediction. A state's shares are as the DFT code divides it among the atoms, and another division would give other shares.", "zero_of_the_shifts": "The blank only adds HfO₂ to HfO₂, which should shift nothing, yet its vacuum step lies 0.21 ± 0.05 V from that of the stack with no layer, for an unknown cause. So the zero of these shifts is unsure by about that much, and those from the blank were mostly more negative than the measured ones.", "threshold_shift_of_all_cells_V": {"mean": -0.257, "standard_error": 0.071, "cells": 127, "mean_from_the_stack_with_no_layer": -0.046}, "r2SCAN": {"vacuum_step_hafnia_less_silica_eV": -0.374, "slab_gap_eV": 3.779, "highest_filled_state_shares": {"O": 0.95, "Si": 0.0, "Hf": 0.04, "Zr": 0.0, "La": 0.0}, "lowest_empty_state_shares": {"O": 0.05, "Si": 0.0, "Hf": 0.0, "Zr": 0.0, "La": 0.94}, "threshold_shift_V": -1.221, "largest_force_left_eV_per_angstrom": 0.098, "dopants": {"La": {"effective_coordination_number": 3.87, "oxygen_bond_angstrom": 2.314, "share_of_its_oxygens_on_Si": 0.22, "share_of_its_oxygens_on_Hf": 1.0}, "Zr": {"effective_coordination_number": 6.06, "oxygen_bond_angstrom": 2.122, "share_of_its_oxygens_on_Si": 0.15, "share_of_its_oxygens_on_Hf": 0.85}}, "Si_O_Si_bridges": 41, "oxygens_on_one_Si": 14, "O_O_bonds": 0}, "structure_from_the_learned_potentials": {"cell_angstrom": [10.5, 10.5, 28.0], "elements": "O O Si O O O O O O Si Si O Si Si Si O O O Si O O O Si O O O Si Si O O Si O O O Si O Si O O Si O O O O O Si O Si O Si Si O O Si Si Si O O O O O Si O O O O Si Si O O O O Hf O O Hf Hf O O Hf O O O Hf O O O O O O O O O Hf O O O Hf Hf O O Hf O Hf O O Hf O Hf O Hf O O O Hf O Hf Hf O O O O O Hf Hf O Hf Hf Hf Hf O O O O O O Hf O O O O Hf O O O Zr Zr O O La O La O O O", "tags": "01111011100000101111101111100001011011100010001001100011011011101101010121122121111122211211222211222111122221212111122222112112111111221122222211111111111", "positions_angstrom": [[4.499, 5.243, 8.107], [2.057, 2.956, 9.778], [7.274, 0.913, 12.394], [5.841, 7.355, 12.842], [1.266, 8.349, 10.582], [5.368, 9.921, 7.937], [3.644, 6.355, 13.787], [10.006, 8.966, 12.63], [8.367, 7.389, 10.651], [0.792, 3.009, 8.758], [7.914, 2.068, 6.483], [8.447, 5.785, 8.617], [2.76, 0.124, 5.743], [0.438, 2.083, 5.973], [7.791, 6.041, 10.042], [2.792, 8.955, 5.33], [2.165, 4.008, 12.368], [10.204, 0.071, 10.509], [0.945, 4.399, 13.397], [8.021, 4.818, 11.077], [7.669, 3.844, 13.537], [0.823, 3.657, 5.588], [2.705, 9.027, 10.988], [5.734, 1.154, 9.897], [0.807, 1.938, 11.844], [8.598, 1.698, 11.792], [6.082, 8.011, 14.367], [3.788, 9.513, 8.131], [1.086, 4.467, 8.039], [6.609, 2.054, 5.478], [2.963, 7.455, 6.16], [4.099, 5.971, 11.022], [4.731, 3.863, 5.853], [6.02, 1.95, 12.171], [4.899, 5.254, 9.734], [4.02, 1.155, 5.325], [2.154, 2.724, 11.376], [10.08, 4.297, 12.544], [3.675, 8.329, 12.049], [8.201, 5.135, 7.16], [9.337, 1.757, 5.73], [6.716, 5.608, 6.591], [5.08, 9.19, 14.856], [8.079, 3.522, 7.188], [2.84, 0.066, 7.362], [6.01, 0.874, 8.353], [5.076, 3.711, 10.231], [5.057, 2.26, 6.011], [9.622, 5.495, 6.39], [9.962, 1.63, 10.958], [5.081, 2.246, 10.912], [3.342, 8.028, 7.638], [1.396, 0.926, 5.283], [5.08, 5.308, 6.578], [10.262, 2.935, 15.689], [8.542, 4.8, 12.611], [7.493, 1.018, 7.674], [1.927, 10.103, 12.02], [7.219, 0.832, 13.999], [1.676, 6.366, 6.177], [3.579, 1.931, 11.528], [4.283, 6.846, 12.412], [9.992, 2.665, 9.697], [4.261, 6.503, 5.78], [3.493, 9.6, 9.731], [0.996, 3.304, 14.652], [0.707, 5.04, 6.527], [0.447, 9.491, 11.458], [0.707, 1.94, 7.555], [3.738, 10.241, 16.937], [5.08, 1.998, 7.624], [6.216, 6.162, 9.758], [9.089, 4.748, 21.178], [5.421, 10.097, 18.935], [8.468, 6.876, 16.517], [3.838, 2.161, 22.284], [7.338, 2.162, 22.286], [3.622, 7.62, 16.903], [5.587, 6.11, 22.659], [7.602, 2.429, 15.05], [7.186, 2.096, 17.008], [2.142, 2.273, 18.93], [2.097, 7.542, 18.91], [5.346, 8.864, 17.105], [0.334, 8.885, 20.902], [9.09, 3.306, 22.708], [3.837, 8.884, 20.899], [9.081, 4.046, 15.667], [0.672, 10.393, 16.963], [3.842, 6.162, 20.7], [2.093, 10.261, 19.066], [9.481, 1.6, 15.259], [7.332, 8.883, 20.901], [9.082, 9.997, 21.185], [7.336, 6.164, 20.7], [9.083, 0.862, 22.658], [5.762, 7.414, 18.431], [0.392, 6.411, 18.47], [5.585, 10.0, 21.188], [7.342, 3.634, 20.892], [2.087, 3.304, 22.702], [0.484, 1.078, 18.552], [9.09, 0.358, 18.866], [3.828, 1.122, 18.573], [9.247, 5.175, 19.035], [0.338, 6.165, 20.699], [5.59, 4.75, 21.177], [5.586, 0.865, 22.665], [0.334, 7.407, 22.288], [7.114, 5.02, 17.372], [3.836, 7.408, 22.288], [9.353, 7.791, 18.677], [9.082, 8.552, 22.713], [5.299, 4.873, 19.114], [8.178, 8.247, 12.399], [2.174, 8.718, 14.997], [7.128, 0.786, 18.499], [0.336, 2.161, 22.282], [2.085, 6.108, 22.655], [3.84, 3.632, 20.89], [2.086, 0.862, 22.655], [0.334, 0.913, 20.699], [5.998, 6.92, 15.53], [7.531, 5.47, 15.426], [7.332, 7.408, 22.289], [7.246, 9.918, 11.803], [2.254, 3.759, 17.492], [2.085, 9.996, 21.183], [7.778, 6.515, 18.542], [3.92, 6.332, 18.595], [1.048, 5.871, 13.994], [1.212, 5.326, 16.729], [0.704, 7.671, 16.715], [5.554, 2.142, 18.874], [3.844, 0.913, 20.701], [2.086, 8.551, 22.711], [2.08, 8.964, 17.437], [0.414, 2.705, 17.171], [7.333, 0.914, 20.702], [0.338, 3.634, 20.888], [5.583, 8.555, 22.717], [2.09, 4.748, 21.177], [9.086, 6.11, 22.657], [5.588, 3.308, 22.703], [2.14, 4.986, 19.079], [2.252, 6.628, 15.365], [5.575, 3.675, 17.425], [6.138, 3.866, 15.445], [3.784, 2.453, 16.965], [3.221, 10.363, 14.345], [7.592, 8.589, 14.318], [9.239, 9.022, 16.269], [8.373, 6.249, 13.37], [7.134, 9.782, 17.056], [3.845, 5.023, 17.0]]}, "structure_after_r2SCAN": {"cell_angstrom": [10.5, 10.5, 28.0], "elements": "O O Si O O O O O O Si Si O Si Si Si O O O Si O O O Si O O O Si Si O O Si O O O Si O Si O O Si O O O O O Si O Si O Si Si O O Si Si Si O O O O O Si O O O O Si Si O O O O Hf O O Hf Hf O O Hf O O O Hf O O O O O O O O O Hf O O O Hf Hf O O Hf O Hf O O Hf O Hf O Hf O O O Hf O Hf Hf O O O O O Hf Hf O Hf Hf Hf Hf O O O O O O Hf O O O O Hf O O O Zr Zr O O La O La O O O", "tags": "01111011100000101111101111100001011011100010001001100011011011101101010121122121111122211211222211222111122221212111122222112112111111221122222211111111111", "positions_angstrom": [[4.499, 5.243, 8.107], [2.092, 2.916, 9.73], [7.351, 0.993, 12.4], [5.962, 7.43, 12.786], [1.318, 8.379, 10.599], [5.368, 9.921, 7.937], [3.826, 6.369, 13.778], [10.085, 9.05, 12.631], [8.377, 7.493, 10.588], [0.792, 3.009, 8.758], [7.914, 2.068, 6.483], [8.447, 5.785, 8.617], [2.76, 0.124, 5.743], [0.438, 2.083, 5.973], [7.809, 6.119, 10.028], [2.792, 8.955, 5.33], [2.283, 4.096, 12.246], [10.298, 0.133, 10.509], [1.093, 4.528, 13.294], [8.062, 4.914, 11.071], [7.865, 3.927, 13.527], [0.823, 3.657, 5.588], [2.769, 9.036, 10.996], [5.767, 1.166, 9.894], [0.896, 1.998, 11.856], [8.704, 1.75, 11.847], [6.218, 8.055, 14.327], [3.788, 9.513, 8.131], [1.086, 4.467, 8.039], [6.609, 2.054, 5.478], [2.963, 7.455, 6.16], [4.168, 5.997, 11.012], [4.731, 3.863, 5.853], [6.125, 2.052, 12.14], [4.944, 5.287, 9.719], [4.02, 1.155, 5.325], [2.238, 2.76, 11.334], [10.223, 4.442, 12.442], [3.76, 8.337, 12.023], [8.201, 5.135, 7.16], [9.337, 1.757, 5.73], [6.716, 5.608, 6.591], [5.239, 9.237, 14.833], [8.079, 3.522, 7.188], [2.84, 0.066, 7.362], [6.01, 0.874, 8.353], [5.157, 3.746, 10.195], [5.057, 2.26, 6.011], [9.622, 5.495, 6.39], [10.044, 1.68, 10.988], [5.158, 2.292, 10.895], [3.342, 8.028, 7.638], [1.396, 0.926, 5.283], [5.08, 5.308, 6.578], [10.48, 3.005, 15.59], [8.676, 4.902, 12.566], [7.493, 1.018, 7.674], [2.023, 10.144, 12.011], [7.272, 0.917, 14.003], [1.676, 6.366, 6.177], [3.66, 1.972, 11.5], [4.408, 6.877, 12.39], [10.014, 2.704, 9.719], [4.261, 6.503, 5.78], [3.525, 9.616, 9.725], [1.168, 3.421, 14.529], [0.707, 5.04, 6.527], [0.535, 9.553, 11.461], [0.707, 1.94, 7.555], [3.942, 10.294, 16.909], [5.08, 1.998, 7.624], [6.239, 6.223, 9.714], [9.316, 4.818, 21.13], [5.635, 10.157, 18.886], [8.637, 6.947, 16.467], [4.065, 2.232, 22.235], [7.565, 2.232, 22.237], [3.832, 7.674, 16.87], [5.814, 6.181, 22.61], [7.802, 2.488, 15.027], [7.438, 2.166, 16.984], [2.356, 2.342, 18.881], [2.312, 7.601, 18.872], [5.559, 8.93, 17.068], [0.561, 8.955, 20.854], [9.318, 3.376, 22.659], [4.064, 8.954, 20.851], [9.296, 4.106, 15.63], [0.875, 10.438, 16.917], [4.069, 6.232, 20.652], [2.304, 10.33, 19.014], [9.703, 1.672, 15.122], [7.559, 8.953, 20.852], [9.309, 10.067, 21.137], [7.563, 6.234, 20.652], [9.31, 0.932, 22.61], [5.984, 7.468, 18.37], [0.604, 6.465, 18.438], [5.812, 10.07, 21.14], [7.569, 3.704, 20.844], [2.314, 3.374, 22.653], [0.704, 1.142, 18.496], [9.315, 0.431, 18.806], [4.046, 1.182, 18.535], [9.475, 5.226, 18.982], [0.565, 6.235, 20.65], [5.817, 4.82, 21.128], [5.813, 0.936, 22.616], [0.562, 7.477, 22.24], [7.348, 5.063, 17.321], [4.063, 7.478, 22.24], [9.559, 7.837, 18.632], [9.309, 8.622, 22.664], [5.543, 4.946, 19.067], [8.263, 8.33, 12.357], [2.359, 8.763, 14.984], [7.353, 0.842, 18.456], [0.563, 2.231, 22.234], [2.312, 6.178, 22.606], [4.067, 3.702, 20.842], [2.313, 0.932, 22.607], [0.561, 0.984, 20.65], [6.173, 6.948, 15.47], [7.716, 5.519, 15.39], [7.559, 7.478, 22.241], [7.312, 10.01, 11.788], [2.482, 3.811, 17.447], [2.312, 10.066, 21.135], [7.986, 6.562, 18.504], [4.139, 6.384, 18.548], [1.219, 5.992, 13.909], [1.434, 5.375, 16.665], [0.908, 7.711, 16.688], [5.776, 2.196, 18.837], [4.071, 0.984, 20.653], [2.313, 8.621, 22.663], [2.287, 9.014, 17.4], [0.672, 2.73, 17.047], [7.56, 0.984, 20.653], [0.565, 3.704, 20.84], [5.81, 8.625, 22.669], [2.317, 4.818, 21.128], [9.313, 6.18, 22.608], [5.816, 3.378, 22.655], [2.358, 5.045, 19.027], [2.424, 6.68, 15.335], [5.798, 3.725, 17.4], [6.332, 3.908, 15.417], [4.012, 2.503, 16.931], [3.371, 10.458, 14.36], [7.718, 8.661, 14.273], [9.446, 9.069, 16.228], [8.512, 6.353, 13.308], [7.348, 9.843, 17.017], [4.071, 5.07, 16.967]]}, "run_times": ["melt and quench of 2 cells with the learned potential PET-MAD, 64 runs (155 atoms): 3,767 to 5,596 s each on 4 vCPUs (AMD EPYC, Intel Xeon).", "r²SCAN relaxation, 128 runs (155 atoms): 109 to 782 s each on 16 vCPUs (AMD EPYC, Intel Xeon).", "HSE06 single point, 3 runs (155 atoms): 532 to 714 s each on 16 vCPUs (AMD EPYC, Intel Xeon)."]}